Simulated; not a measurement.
{"formula": "Pr2O3", "space_group": "P-3m1", "property": "orbital make-up of the electronic states", "method": {"name": "r²SCAN, with Löwdin's projections of the states", "program": "our DFT code", "known_error": "In our tests on 61 crystals, our DFT code and VASP agreed within 0.05 eV on a centre and 1 point on a share nine times in ten, but another choice of orbitals often changes a share by 10 to 60% of itself, and typically moves a centre by 0.1 eV, or by 0.3 for an early metal's d and 0.7 for a metal's p."}, "notes": ["Our DFT code projects the states on free atoms' orbitals, made orthogonal by Löwdin's method, and our own script averages over energy, so counts and shares are approximate.", "A shell's centre is the mean energy of the middle 80% of its filled states, over all its element's atoms, and its marks are the means around their 10% and 90% points. Its count includes its share of the bonds, so a formally empty shell has one too.", "What a shell has below the lowest energy that is counted, as in the 2s bands of N, O and F, is left out, so its count can be short.", "Energies are from the valence-band top, and states are counted down to −12 eV. A shell may have gaps between its marks, so its centre is a mean and needn't be a level. Weight in a distant band can pull a mark far out, and the centre too.", "The shares of the highest filled and the lowest empty state are means over any states that are degenerate with them. Those within 0.3 eV can differ, since a flatter band nearby can outweigh that state.", "The rest of the states lies in shells that aren't named, such as most elements' outer s, or in no orbital, as between the atoms. Most metals' empty p shells aren't projected on, so their neighbours' counts and shares take in part of that weight.", "The d shell of Pr is wide enough to take in part of the neighbours' states, so its weight in the filled states can be too high.", "The remaining notes are on the crystal's structure and ground state.", "Pr is calculated as trivalent, with its 4f electrons held in the core, so their moment and levels are left out. Its PAW file is pslibrary's, regenerated with an added f projector that was set by agreement with VASP.", "Pr's filled 4f level can really lie above the anions' bands, and narrow the gap greatly.", "The gap in r²SCAN is usually too narrow, unless a real 4f level lies inside it."], "structure": {"cell": {"a": 3.895, "c": 6.086}, "sites": [["Pr", "2d", "1/3", "2/3", 0.2476], ["O", "1a", 0, 0, 0], ["O", "2d", "1/3", "2/3", 0.6453]], "relaxed_in": "r²SCAN", "starting_structure": "a calculated one from the Materials Project"}, "values": {"filled_shells": {"Pr 5d": {"electrons_per_atom": 1.3, "centre_eV": -1.97, "lower_mark_eV": -2.7, "upper_mark_eV": -0.8}, "O 2p": {"electrons_per_atom": 4.9, "centre_eV": -1.33, "lower_mark_eV": -2.5, "upper_mark_eV": -0.3}}, "shares_within_0.3_eV_of_the_valence_band_top_percent": {"O 2p": 94, "Pr 5d": 3, "the rest": 3}, "shares_within_0.3_eV_of_the_conduction_band_bottom_percent": {"Pr 5d": 84, "O 2p": 14, "the rest": 2}, "shares_of_the_highest_filled_state_percent": {"O 2p": 96, "Pr 5d": 2, "the rest": 2}, "shares_of_the_lowest_empty_state_percent": {"Pr 5d": 87, "O 2p": 11, "the rest": 2}}, "ground_state": {"method": "r²SCAN", "program": "our DFT code", "energy_above_hull_meV_per_atom": 0, "magnetic_order_without_4f_moments": "none"}, "run_times": {"this_property": ["Our DFT code, r²SCAN single point with density of states (5 atoms, 256 k-points, 2,601-point k-mesh for the density of states): 16 s on 4 vCPUs (AMD EPYC)."]}}